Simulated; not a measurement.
{"formula": "Hf10NiSnSb4", "space_group": "I422", "property": "orbital make-up of the electronic states", "method": {"name": "r²SCAN, with Löwdin's projections of the states", "program": "our DFT code", "known_error": "In our tests on 61 crystals, our DFT code and VASP agreed within 0.05 eV on a centre and 1 point on a share nine times in ten, but another choice of orbitals often changes a share by 10 to 60% of itself, and typically moves a centre by 0.1 eV, or by 0.3 for an early metal's d and 0.7 for a metal's p."}, "notes": ["Our DFT code projects the states on free atoms' orbitals, made orthogonal by Löwdin's method, and our own script averages over energy, so counts and shares are approximate.", "A shell's centre is the mean energy of the middle 80% of its filled states, over all its element's atoms, and its marks are the means around their 10% and 90% points. Its count includes its share of the bonds, so a formally empty shell has one too.", "Energies are from the Fermi level, and states are counted down to −12 eV, or −17 for Hf 5d, Sn 5s, Sn 5p, Sb 5s and Sb 5p. A shell may have gaps between its marks, so its centre is a mean and needn't be a level. Weight in a distant band can pull a mark far out, and the centre too.", "Densities of states are of both spins, and are converged to about 5%, except beside narrow peaks and in dips. Those at the Fermi level are averaged over about 0.1 eV, so beside a steep edge they take in its tail.", "The rest of the states lies in shells that aren't named, such as most elements' outer s, or in no orbital, as between the atoms. Most metals' empty p shells aren't projected on, so their neighbours' counts and shares take in part of that weight.", "These states are calculated without spin–orbit coupling, which would split Hf 5d, Sb 5p and Sn 5p."], "structure": {"cell": {"a": 10.959, "c": 5.539}, "sites": [["Hf", "4c", 0, 0.5, 0], ["Hf", "16k", 0.0757, 0.2168, 0.2413], ["Ni", "2a", 0, 0, 0], ["Sn", "2b", 0, 0, 0.5], ["Sb", "8j", 0.1642, 0.6642, 0.25]], "relaxed_in": "r²SCAN", "starting_structure": "a calculated one, made by putting other elements into a structure from the Materials Project or the Crystallography Open Database and relaxing it with the learned potential PET-OMat"}, "values": {"filled_shells": {"Hf 5d": {"electrons_per_atom": 3.2, "centre_eV": -1.94, "lower_mark_eV": -5.9, "upper_mark_eV": -0.3}, "Ni 3d": {"electrons_per_atom": 8.7, "centre_eV": -1.99, "lower_mark_eV": -2.8, "upper_mark_eV": -0.8}, "Sn 5s": {"electrons_per_atom": 1.2, "centre_eV": -8.57, "lower_mark_eV": -9.0, "upper_mark_eV": -5.0}, "Sn 5p": {"electrons_per_atom": 3.0, "centre_eV": -3.39, "lower_mark_eV": -5.7, "upper_mark_eV": -1.4}, "Sb 5s": {"electrons_per_atom": 1.4, "centre_eV": -10.59, "lower_mark_eV": -11.4, "upper_mark_eV": -7.9}, "Sb 5p": {"electrons_per_atom": 3.5, "centre_eV": -4.0, "lower_mark_eV": -5.8, "upper_mark_eV": -2.1}}, "states_at_the_fermi_level_per_eV_per_atom": 0.61, "mean_states_per_eV_per_atom_in_ranges_from_the_fermi_level": {"−1.5 to 0 eV": 0.91, "−0.3 to 0 eV": 0.73, "0 to 0.3 eV": 0.5, "0 to 1.5 eV": 0.57}, "shares_at_the_fermi_level_percent": {"Hf 5d": 78, "Ni 3d": 9, "Sb 5p": 3, "Sn 5p": 2, "the rest": 8}, "states_at_the_fermi_level_per_eV_per_atom_of_its_element": {"Hf 5d": 0.76, "Ni 3d": 0.85, "Sn 5s": 0.015, "Sn 5p": 0.16, "Sb 5s": 0.009, "Sb 5p": 0.067}}, "ground_state": {"method": "r²SCAN", "program": "our DFT code", "energy_above_hull_meV_per_atom": 24, "magnetic_order": "none"}, "notes_on_the_results": {"notes": ["Within 1.5 eV of the Fermi level the density of states, per eV and atom and averaged over about 0.1 eV, is highest (1.21) at −0.90 eV. It stays above half of that from −1.13 to +0.03 eV. Within 1.5 eV of the Fermi level it is lowest (0.37) at +1.15 eV."]}, "run_times": {"this_property": ["Our DFT code, r²SCAN single point with density of states (16 atoms, 7×7×7 k-mesh, 13×13×13 k-mesh for the density of states): 6.9 min on 16 vCPUs (Intel Xeon)."]}}